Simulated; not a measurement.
{"formula": "CaMg2Zn2In2", "space_group": "R-3m", "property": "orbital make-up of the electronic states", "method": {"name": "r²SCAN, with Löwdin's projections of the states", "program": "our DFT code", "known_error": "In our tests on 61 crystals, our DFT code and VASP agreed within 0.05 eV on a centre and 1 point on a share nine times in ten, but another choice of orbitals often changes a share by 10 to 60% of itself, and typically moves a centre by 0.1 eV, or by 0.3 for an early metal's d and 0.7 for a metal's p."}, "notes": ["Our DFT code projects the states on free atoms' orbitals, made orthogonal by Löwdin's method, and our own script averages over energy, so counts and shares are approximate.", "A shell's centre is the mean energy of the middle 80% of its filled states, over all its element's atoms, and its marks are the means around their 10% and 90% points. Its count includes its share of the bonds, so a formally empty shell has one too.", "In our tests against measurement (in arXiv:1505.05245 and arXiv:2007.11150), r²SCAN put the d states of Zn and Cd 1.6 to 3.2 eV too high.", "Energies are from the Fermi level, and states are counted down to −17 eV. A shell may have gaps between its marks, so its centre is a mean and needn't be a level. Weight in a distant band can pull a mark far out, and the centre too.", "Densities of states are of both spins, and are converged to about 5%, except beside narrow peaks and in dips. Those at the Fermi level are averaged over about 0.1 eV, so beside a steep edge they take in its tail.", "The rest of the states lies in shells that aren't named, such as most elements' outer s, or in no orbital, as between the atoms. Most metals' empty p shells aren't projected on, so their neighbours' counts and shares take in part of that weight.", "The empty d shell of Ca is projected on for the shares, and not for the counts.", "The d shell of Ca is wide enough to take in part of the neighbours' states, so its weight at the Fermi level can be too high.", "These states are calculated without spin–orbit coupling, which would split In 5p."], "structure": {"cell": {"a": 4.607, "c": 26.157}, "sites": [["Ca", "3a", 0, 0, 0], ["Mg", "6c", 0, 0, 0.1344], ["Zn", "6c", 0, 0, 0.4091], ["In", "6c", 0, 0, 0.2523]], "relaxed_in": "r²SCAN", "starting_structure": "a calculated one from the Alexandria database"}, "values": {"filled_shells": {"Zn 3d": {"electrons_per_atom": 10.0, "centre_eV": -7.62, "lower_mark_eV": -7.8, "upper_mark_eV": -7.5}, "In 5s": {"electrons_per_atom": 1.6, "centre_eV": -6.06, "lower_mark_eV": -8.2, "upper_mark_eV": -2.4}, "In 5p": {"electrons_per_atom": 3.9, "centre_eV": -2.29, "lower_mark_eV": -5.3, "upper_mark_eV": -0.5}}, "states_at_the_fermi_level_per_eV_per_atom": 0.29, "mean_states_per_eV_per_atom_in_ranges_from_the_fermi_level": {"−1.5 to 0 eV": 0.4, "−0.3 to 0 eV": 0.36, "0 to 0.3 eV": 0.25, "0 to 1.5 eV": 0.32}, "shares_at_the_fermi_level_percent": {"In 5p": 43, "Ca 3d": 23, "In 5s": 1, "Zn 3d": 1, "the rest": 32}, "states_at_the_fermi_level_per_eV_per_atom_of_its_element": {"Ca 3d": 0.46, "Zn 3d": 0.007, "In 5s": 0.013, "In 5p": 0.43}}, "ground_state": {"method": "r²SCAN", "program": "our DFT code", "energy_above_hull_meV_per_atom": 77, "magnetic_order": "none"}, "notes_on_the_results": {"notes": ["Within 1.5 eV of the Fermi level the density of states, per eV and atom and averaged over about 0.1 eV, is highest (0.63) at +1.30 eV. Within 1.5 eV of the Fermi level it is lowest (0.20) at +0.65 eV."]}, "run_times": {"this_property": ["Our DFT code, r²SCAN single point with density of states, 2 runs (7 atoms, 9×9×9 k-mesh, 17×17×17 k-mesh for the density of states): 26 to 37 s each on 16 vCPUs.", "Of these, the runs added for the analysis of the shells (methods run: r²SCAN) used 6.9 vCPU-minutes.", "Of these, the runs added for the analysis of the Fermi level (methods run: r²SCAN) used 9.9 vCPU-minutes.", "A calculation may also rest on runs that weren't added for it."]}}